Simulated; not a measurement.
{"formula": "BaAg2As2", "space_group": "I4/mmm", "property": "electron–phonon coupling and superconductivity", "method": {"name": "An attempt at harmonic phonons and their coupling to the electrons by linear response in r²SCAN, without spin–orbit coupling", "program": "dft", "known_error": "In our tests, several metals that have been made had an imaginary phonon in PBEsol, and of the 48 that didn't, three had one in r²SCAN."}, "values": {"electron_phonon_coupling_lambda": null, "superconducting_temperature_K": null}, "structure": {"cell": {"a": 4.574, "c": 11.255}, "sites": [["Ba", "2a", 0, 0, 0], ["Ag", "4d", 0, 0.5, 0.25], ["As", "4e", 0, 0, 0.3844]], "relaxed_in": "r²SCAN", "starting_structure": "a measured one from the Crystallography Open Database"}, "ground_state": {"method": "r²SCAN", "program": "dft", "energy_above_hull_meV_per_atom": 17, "magnetic_order": "none"}, "notes_on_the_results": {"notes": ["No value is given. In r²SCAN it has an imaginary harmonic phonon, of 4.0i meV at Γ. The crystal may distort, or be held by its atoms' own motion, or the functional may be wrong. A mode this small can also come from too few k-points. Over the two modes of that frequency, Ag has 51% of the atoms' mean square displacement and As 49%. That displacement is 100% in the plane of a and b. Of the mean square motion between Ag and its nearest neighbours (As), nearly all is across the bonds."]}, "run_times": {"this_property": ["r²SCAN single point, 2 runs (5 atoms): 3 s (75 k-points) and 9 s (864 k-points) on 4 vCPUs (AMD EPYC).", "r²SCAN relaxation (5 atoms, 400 k-points, 2 steps): 7 s on 4 vCPUs (AMD EPYC).", "r²SCAN DFPT electron–phonon coupling with its ground state, Boltzmann resistivity and Eliashberg equations, stopped early after an imaginary phonon (5 atoms, 243 k-points, 9-point q-mesh): 31 s on 16 vCPUs (AMD EPYC).", "Together these used 9.5 vCPU-minutes."]}}